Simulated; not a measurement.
{"formula": "Sr2CoUO6", "space_group": "P2_1/c", "property": "lattice thermal conductivity", "of": {"temperature_K": 300}, "method": {"name": "the phonons' Boltzmann equation with three-phonon, four-phonon and isotope scattering but none by spins, and wave-like tunnelling between branches, on forces from r²SCAN+U", "program": "The DFT code, phono3py 4.13 and FourPhonon 1.3, with our own scripts for the force constants", "known_error": "In our test of r²SCAN near 300 K on 44 crystals that are bonded in three dimensions, it lay typically 13% above single crystals' measured values and 50% above polycrystals', and one in ten was off by a factor of 2. None of those was a metal or a magnet, or held hydrogen."}, "notes": ["The crystal is taken as perfectly ordered, and any mixing of its elements on one kind of site, as in a solid solution, would usually lower the conductivity, and greatly if their masses differ widely.", "The conductivity is a mean over directions, for the perfect lattice as it is at 0 K, whether or not that survives to this temperature.", "The force constants were fitted to the forces in 70 randomly displaced supercells, with Born charges found by perturbation theory with PBEsol+U, on the crystal as relaxed in that, with a U of 3.32 eV on Co.", "The forces are those of the antiferromagnetic state that was calculated, at 0 K. Heat that the spins carry is left out, and so is their scattering of phonons. That scattering would lower the lattice's part, above all where the spins are disordered. In our test at 300 K, MnF₂, MnO and MnTe, and NiO and Fe₂O₃ with a U, came out at 0.7 to 1.4 times their measured conductivities, but Cr₂O₃ at 3.4 times.", "The strongest bonds set the cubic forces' share, which says little of a loosely held atom.", "The carriers' medians are weighted by the heat that each mode carries, and that of the free path needn't be the product of the other two. These medians follow whichever modes still carry the heat, so more scattering can raise them.", "Branches are counted from the lowest at each wavevector.", "The phonons' mesh has 405 wavevectors, and a listed mode's share of the heat is that of all its equivalent wavevectors together. The modes nearest Γ also stand for the longer waves that the mesh misses, so their shares, and those of the lowest frequencies, depend on the mesh.", "Tunnelling between branches is in the conductivity, and is left out of the shares of the heat and of the medians.", "The heat capacity and the diffusivity too are the vibrations' alone.", "Wavevectors q are in the reciprocal axes of the conventional cell.", "The vibrations are calculated without spin–orbit coupling, which can shift them with such heavy atoms.", "The remaining notes are on the crystal's structure and ground state.", "In our tests on oxides, the gap in r²SCAN with a U missed measured ones by 0.5 eV on average, and was about as often too wide as too narrow.", "With spin–orbit coupling a gap in r²SCAN+U is usually too narrow, so it needn't be nearer the real one than the gap without.", "r²SCAN+U can choose the wrong magnetic order, or give one to a crystal that really has none."], "structure": {"cell": {"a": 5.793, "b": 5.839, "c": 10.008, "beta": 125.15}, "sites": [["Sr", "4e", 0.2402, 0.0365, 0.7486], ["Co", "2a", 0, 0, 0], ["U", "2d", 0.5, 0, 0.5], ["O", "4e", 0.1773, 0.2111, 0.4618], ["O", "4e", 0.2476, 0.7164, 0.4578], ["O", "4e", 0.3285, 0.0203, 0.252]], "relaxed_in": "r²SCAN+U (U = 2.3 eV on Co and 1 eV on uranium)", "starting_structure": "a calculated one from the Materials Project"}, "values": {"conductivity_W_per_m_K": 3.2, "conductivity_by_axis_W_per_m_K": {"a": 3.2, "b": 2.9, "c": 3.2}, "principal_conductivities_W_per_m_K": [2.9, 3.1, 3.5], "isotopically_pure_conductivity_W_per_m_K": 3.2, "conductivity_in_100_nm_grains_W_per_m_K": 2.5, "conductivity_by_axis_within_one_100_nm_grain_W_per_m_K": {"a": 2.5, "b": 2.3, "c": 2.5}, "frequency_below_which_heat_is_carried_in_100_nm_grains_cm-1": {"50%": 66, "90%": 468}, "percent_of_heat_by_the_lowest_three_branches_in_100_nm_grains": 55, "lattice_thermal_diffusivity_mm2_per_s": 1.3, "isochoric_heat_capacity_MJ_per_m3_K": 2.52, "heat_carriers": {"median_free_path_nm": 21, "median_speed_km_per_s": 2.6, "median_lifetime_ps": 7.5, "percent_of_heat_capacity_that_carries_half_the_heat": 0.8}, "frequency_below_which_heat_is_carried_cm-1": {"50%": 53, "90%": 434}, "percent_of_heat_by_frequency_cm-1": {"0 to 50": 45, "50 to 100": 30, "100 to 150": 6, "150 to 200": 2, "200 to 250": 1, "250 to 300": 2, "300 to 350": 2, "350 to 400": 1, "400 to 450": 3, "450 to 500": 4, "over 500": 5}, "percent_of_heat_by_branch": {"1": 17, "2": 25, "3": 24, "4": 4, "5": 4, "6": 1, "7 to 60": 25}, "modes_that_carry_the_most_heat": [{"branch": 3, "at": "q = (1/9, 0, 0)", "equivalent_wavevectors": 2, "frequency_cm-1": 42, "speed_km_per_s": 5.2, "lifetime_ps": 25, "percent_of_heat": 3.4}, {"branch": 3, "at": "q = (1/9, 0, −1/5)", "equivalent_wavevectors": 2, "frequency_cm-1": 39, "speed_km_per_s": 5.2, "lifetime_ps": 22, "percent_of_heat": 3.0}, {"branch": 3, "at": "q = (0, 1/9, 0)", "equivalent_wavevectors": 2, "frequency_cm-1": 32, "speed_km_per_s": 4.9, "lifetime_ps": 25, "percent_of_heat": 2.6}, {"branch": 3, "at": "q = (0, 1/9, 1/5)", "equivalent_wavevectors": 4, "frequency_cm-1": 54, "speed_km_per_s": 5.0, "lifetime_ps": 12, "percent_of_heat": 2.4}, {"branch": 3, "at": "q = (1/9, 1/9, 0)", "equivalent_wavevectors": 4, "frequency_cm-1": 52, "speed_km_per_s": 4.9, "lifetime_ps": 12, "percent_of_heat": 2.4}, {"branch": 2, "at": "q = (1/9, 1/9, 0)", "equivalent_wavevectors": 4, "frequency_cm-1": 28, "speed_km_per_s": 2.7, "lifetime_ps": 38, "percent_of_heat": 2.3}, {"branch": 2, "at": "q = (0, 1/9, 0)", "equivalent_wavevectors": 2, "frequency_cm-1": 19, "speed_km_per_s": 3.0, "lifetime_ps": 54, "percent_of_heat": 2.1}, {"branch": 2, "at": "q = (0, 0, 1/5)", "equivalent_wavevectors": 2, "frequency_cm-1": 25, "speed_km_per_s": 3.0, "lifetime_ps": 40, "percent_of_heat": 1.9}], "heat_capacity_weighted_anharmonic_linewidth_percent_of_frequency": 3.3, "cubic_forces_at_classical_thermal_displacements_percent_of_harmonic": 14, "four_phonon_percent_of_heat_carrying_phonons_scattering": 7, "tunnelling_percent_of_conductivity": 14}, "ground_state": {"method": "r²SCAN+U", "program": "dft", "energy_above_hull_meV_per_atom": 12, "magnetic_order": "antiferromagnetic"}, "notes_on_the_results": {"notes": ["The direction of the lowest principal value lies along b.", "The conductivity would be 7% higher without four-phonon scattering, and unchanged in the relaxation-time approximation.", "Our own correction for the longest sound waves, which phono3py's mesh samples poorly, gives 13% of the conductivity.", "The grains' walls are taken to scatter every phonon. The conductivity in grains includes 0.45 W/(m K) of tunnelling, which was calculated again with the walls' scattering added to the modes' widths. The values by axis within one grain include tunnelling.", "Tunnelling isn't calculated again for the mean values without four-phonon scattering and with one isotope of each element, but is held at 0.44 W/(m K).", "By the fitted force constants, the lowest optical mode at Γ is 74 cm⁻¹, with 45% of its kinetic energy on U, 41% on Sr and 12% on O; and the lowest mode of the waves that double the cell, at q = (0, 0, 1/2), is 53 cm⁻¹, moving the atoms mostly along a, with 45% of its kinetic energy on U, 33% on Sr and 16% on O. A mode can be low because its atoms are heavy, so these shares needn't show which atom is held most loosely.", "A separate calculation of its harmonic spectrum, by frozen waves, found no imaginary mode at its own wavevectors."]}, "run_times": {"this_property": ["Drawing of randomly displaced supercells: 2 s on 4 vCPUs (AMD EPYC).", "r²SCAN+U single point, 74 runs (spin-polarised): from 2.4 min (60 atoms, 6 k-points) to 19 min (100 atoms, 12 k-points) on 16 vCPUs, summing to 9.5 h.", "PBEsol+U single point, 4 runs (20 atoms, spin-polarised): from 17 s (24 k-points, light settings) to 2.5 min (36 k-points) on 4 vCPUs (AMD EPYC), summing to 3.7 min.", "PBEsol+U single point (20 atoms, 150 k-points, spin-polarised): 42 s on 16 vCPUs (AMD EPYC).", "PBEsol+U search for the lowest filling of the orbitals, 2 runs (20 atoms, 8 k-points, spin-polarised, light settings): 12 s to 2.0 min each on 4 vCPUs (AMD EPYC).", "PBEsol+U relaxation (20 atoms, 36 k-points, spin-polarised, 5 steps): 51 s on 16 vCPUs (AMD EPYC).", "PBEsol+U single point with band energies, 2 runs (20 atoms, 150 k-points, spin-polarised): 37 s (bands at 45 k-points) and 46 s (bands at 148 k-points) on 16 vCPUs (AMD EPYC).", "PBEsol+U DFPT permittivity and Born charges with their ground state (20 atoms, 96 k-points, 384-point k-mesh for the field's response in a reduced basis, spin-polarised): 9.4 min on 32 vCPUs (AMD EPYC).", "phono3py and FourPhonon, phonon Boltzmann transport with three-phonon scattering and randomly sampled four-phonon processes, after a fit of force constants to given forces (20 atoms, 405 three-phonon q-points): 7.0 min on 16 vCPUs (AMD EPYC).", "Together these used 160 vCPU-hours."]}}